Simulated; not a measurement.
{"material": "amorphous B₀.₉Ca₀.₁O₁.₄₅ on GaSb", "family": "amorphous insulators on silicon, germanium and other cubic channels", "design": {"channel": "GaSb", "host": "B", "guest": "Ca", "share": 0.1, "nitrogen": 0}, "what": "one cell of amorphous B₀.₉Ca₀.₁O₁.₄₅", "formula": "Ca5B48O77", "method": "Quenched from the melt with the learned potential PET-MAD, which also gave the vibrations, and relaxed with its cell in r²SCAN (our DFT code). The gap with vibrations is from one snapshot, so its difference from the gap at rest is noisy. A gap is at Γ. It passes over one filled level for every 20 anions, and up to as many empty ones that are spread over fewer than ten atoms. The optical permittivity is from r²SCAN in VASP.", "check_against_measurements": {"summary": "This method failed its check, against internal photoemission from one group on 12 channels and photoemission from seven groups on silicon. Between channels, a change in the insulator's conduction edge over the channel's valence edge was 0.68 eV off (root mean square), where 0.5 was allowed and predicting no change gives 0.70. A change of insulator was 0.69 eV off for electrons, against 0.64, and 0.87 for holes, against 0.92. Without silica, both were about twice as far off as predicting no change. Against internal photoemission, the conduction edges of insulators other than silica lay 0.5 eV too low on silicon, on average, and 0.5 eV too high on germanium. Barriers for holes were 0.7 eV too high on average, and Al₂O₃'s and HfO₂'s on silicon 0.9 to 2.3 eV too high. Nine of the alloy channels weren't compared, SiGe among them. The channel's gap, which the barrier for electrons subtracts, is unchecked, as are the density, the permittivity and the bonds.", "properties": {}}, "caveats": ["By our own rule, a cell is partly crystallised if its cations' strongest Bragg peak is over half a perfect crystal's. Glassy ones have 0.15 to 0.4 of it, and some lie between.", "The hybrid's gaps of these glasses can miss those of real films by about 2 eV either way. Silica's is 9.9 eV against a measured 8.9 (Afanas'ev and Stesmans, 2000)."], "quench_ps": 14.4, "partly_crystallised": false, "density_g_cm3": 1.599, "optical_permittivity_zz": 2.006, "gap_ev": {"r2scan": 5.668, "hse06": 6.652, "dielectric_dependent_pbe0": 9.758, "dielectric_dependent_pbe0_with_vibrations": 9.479}, "cations": {"B": {"anions_around": 3.0, "median_bond_angstrom": 1.368}, "Ca": {"anions_around": 6.2, "median_bond_angstrom": 2.4}}, "largest_force_left_ev_angstrom": 0.177, "structure_from_learned_potential": {"lattice_angstrom": [[12.62, 0.0, 0.0], [0.0, 12.62, 0.0], [0.0, 0.0, 12.62]], "sites_fractional": [["B", 0.3316, 0.4016, 0.1503], ["B", 0.3094, 0.1701, 0.6561], ["B", 0.5212, 0.4429, 0.8287], ["O", 0.9486, 0.7818, 0.1], ["O", 0.7853, 0.0153, 0.5504], ["B", 0.648, 0.2176, 0.1551], ["B", 0.0127, 0.8639, 0.4153], ["B", 0.2838, 0.9051, 0.1467], ["O", 0.4172, 0.4675, 0.4651], ["O", 0.1236, 0.0747, 0.0152], ["O", 0.1801, 0.9223, 0.5909], ["B", 0.3747, 0.6816, 0.5839], ["O", 0.1759, 0.3476, 0.839], ["O", 0.7311, 0.5197, 0.5198], ["O", 0.8503, 0.1477, 0.4348], ["O", 0.4292, 0.6665, 0.4879], ["O", 0.1069, 0.8745, 0.8043], ["B", 0.8848, 0.8923, 0.2722], ["B", 0.2202, 0.2548, 0.8138], ["O", 0.9822, 0.6015, 0.0813], ["B", 0.5043, 0.1494, 0.5825], ["O", 0.9058, 0.3115, 0.4967], ["O", 0.1199, 0.8434, 0.3779], ["O", 0.9862, 0.9478, 0.0196], ["O", 0.8215, 0.8083, 0.3036], ["B", 0.795, 0.0572, 0.4506], ["O", 0.0735, 0.7221, 0.9724], ["O", 0.6634, 0.2467, 0.0486], ["O", 0.4195, 0.9427, 0.9767], ["B", 0.8606, 0.7477, 0.3863], ["O", 0.1165, 0.408, 0.0068], ["O", 0.2581, 0.8726, 0.045], ["O", 0.0286, 0.1639, 0.4949], ["B", 0.1961, 0.1175, 0.3229], ["O", 0.0914, 0.3395, 0.4718], ["O", 0.2112, 0.1629, 0.8704], ["B", 0.0448, 0.018, 0.9678], ["O", 0.3353, 0.5786, 0.6003], ["O", 0.4009, 0.1879, 0.5993], ["B", 0.9207, 0.5734, 0.1652], ["B", 0.9194, 0.5002, 0.3378], ["O", 0.8375, 0.1686, 0.035], ["B", 0.7413, 0.2091, 0.9788], ["B", 0.9213, 0.1964, 0.5142], ["O", 0.1881, 0.0173, 0.3592], ["O", 0.8831, 0.1637, 0.6215], ["O", 0.3817, 0.9522, 0.1621], ["B", 0.4497, 0.967, 0.0783], ["B", 0.072, 0.9448, 0.5914], ["B", 0.8657, 0.2052, 0.1261], ["O", 0.4327, 0.4189, 0.1764], ["B", 0.7906, 0.791, 0.784], ["Ca", 0.5287, 0.4119, 0.3318], ["B", 0.1021, 0.2304, 0.455], ["O", 0.5123, 0.8691, 0.5923], ["B", 0.8296, 0.0705, 0.6317], ["O", 0.9545, 0.7644, 0.4309], ["O", 0.238, 0.0925, 0.6441], ["B", 0.7556, 0.5137, 0.2372], ["O", 0.5835, 0.2168, 0.608], ["O", 0.6251, 0.2938, 0.2235], ["O", 0.2156, 0.1377, 0.2176], ["O", 0.6853, 0.3688, 0.6272], ["Ca", 0.3575, 0.3952, 0.6256], ["O", 0.6021, 0.9142, 0.4406], ["B", 0.6497, 0.9615, 0.3564], ["O", 0.961, 0.9312, 0.3346], ["B", 0.0913, 0.3512, 0.917], ["B", 0.7847, 0.6242, 0.7001], ["O", 0.8505, 0.8693, 0.8359], ["B", 0.6068, 0.0249, 0.1798], ["B", 0.9888, 0.3757, 0.4691], ["O", 0.8161, 0.0334, 0.7347], ["O", 0.6655, 0.1151, 0.1881], ["O", 0.2055, 0.7192, 0.8458], ["Ca", 0.5864, 0.4254, 0.0873], ["O", 0.7958, 0.6852, 0.7899], ["O", 0.6041, 0.9517, 0.2589], ["O", 0.6517, 0.5062, 0.2357], ["O", 0.2816, 0.2547, 0.7206], ["B", 0.0025, 0.7025, 0.0502], ["O", 0.8174, 0.4635, 0.3176], ["O", 0.5235, 0.053, 0.54], ["O", 0.7972, 0.6612, 0.4159], ["O", 0.358, 0.9552, 0.6443], ["O", 0.2154, 0.8845, 0.2247], ["B", 0.1928, 0.1495, 0.9777], ["B", 0.6308, 0.3032, 0.5582], ["O", 0.193, 0.5718, 0.9564], ["O", 0.9699, 0.5567, 0.2611], ["B", 0.1973, 0.8267, 0.8364], ["B", 0.1737, 0.9148, 0.3213], ["B", 0.7965, 0.9316, 0.7611], ["O", 0.8847, 0.2468, 0.2128], ["O", 0.0056, 0.9204, 0.516], ["O", 0.5468, 0.0109, 0.0909], ["B", 0.9373, 0.8896, 0.0958], ["B", 0.2453, 0.2222, 0.1565], ["O", 0.7397, 0.0199, 0.3663], ["O", 0.8142, 0.557, 0.1543], ["O", 0.0225, 0.0363, 0.8607], ["O", 0.2795, 0.4707, 0.0831], ["O", 0.744, 0.2121, 0.8775], ["O", 0.2784, 0.3154, 0.1966], ["O", 0.9707, 0.4746, 0.4288], ["O", 0.1857, 0.2007, 0.3932], ["Ca", 0.7674, 0.2876, 0.3511], ["B", 0.5483, 0.9478, 0.5264], ["B", 0.3974, 0.5614, 0.5031], ["O", 0.8083, 0.6687, 0.6044], ["O", 0.6236, 0.3172, 0.4538], ["B", 0.0557, 0.9671, 0.7825], ["O", 0.7508, 0.522, 0.7078], ["O", 0.0041, 0.2979, 0.9007], ["B", 0.4113, 0.8637, 0.6278], ["O", 0.5602, 0.4568, 0.9183], ["B", 0.257, 0.9867, 0.6251], ["B", 0.1549, 0.6665, 0.9264], ["B", 0.1945, 0.4821, 0.0179], ["B", 0.7804, 0.6178, 0.5119], ["O", 0.729, 0.8563, 0.7173], ["O", 0.2494, 0.2094, 0.0468], ["O", 0.363, 0.7673, 0.6444], ["O", 0.8747, 0.9355, 0.1704], ["O", 0.4774, 0.4299, 0.7399], ["B", 0.7221, 0.4687, 0.6161], ["O", 0.2854, 0.8872, 0.86], ["B", 0.3215, 0.8993, 0.9603], ["O", 0.0309, 0.994, 0.6822], ["Ca", 0.9052, 0.1889, 0.8133]]}, "structure_after_r2scan": {"lattice_angstrom": [[12.142, -0.001, 0.325], [-0.001, 12.475, 0.237], [0.325, 0.237, 13.389]], "sites_fractional": [["B", 0.3228, 0.4017, 0.1476], ["B", 0.3342, 0.1068, 0.6935], ["B", 0.5361, 0.4383, 0.8679], ["O", 0.962, 0.7948, 0.129], ["O", 0.792, 0.0275, 0.5273], ["B", 0.6665, 0.2438, 0.1189], ["B", 0.008, 0.8889, 0.4575], ["B", 0.3055, 0.9048, 0.2004], ["O", 0.396, 0.4036, 0.4586], ["O", 0.1286, 0.0932, 0.0324], ["O", 0.1826, 0.9047, 0.6177], ["B", 0.3811, 0.6275, 0.5563], ["O", 0.2358, 0.3278, 0.819], ["O", 0.7062, 0.5311, 0.49], ["O", 0.8684, 0.1723, 0.4257], ["O", 0.3955, 0.6063, 0.4556], ["O", 0.1243, 0.8663, 0.8258], ["B", 0.9247, 0.92, 0.3002], ["B", 0.2796, 0.2291, 0.828], ["O", 0.9186, 0.6267, 0.0711], ["B", 0.4869, 0.1204, 0.5562], ["O", 0.9161, 0.3319, 0.498], ["O", 0.1163, 0.8559, 0.4178], ["O", 0.9993, 0.9508, 0.0304], ["O", 0.858, 0.8302, 0.3122], ["B", 0.8137, 0.0775, 0.4359], ["O", 0.0852, 0.7154, 0.013], ["O", 0.7051, 0.2533, 0.0216], ["O", 0.4136, 0.9634, 0.019], ["B", 0.8669, 0.7694, 0.4002], ["O", 0.126, 0.3737, 0.9632], ["O", 0.2612, 0.8801, 0.1104], ["O", 0.048, 0.186, 0.4927], ["B", 0.2216, 0.1192, 0.34], ["O", 0.0983, 0.3585, 0.4247], ["O", 0.2599, 0.158, 0.9052], ["B", 0.0611, 0.0282, 0.983], ["O", 0.3614, 0.5236, 0.5979], ["O", 0.3889, 0.092, 0.6036], ["B", 0.8698, 0.5873, 0.1582], ["B", 0.8971, 0.5076, 0.3194], ["O", 0.8919, 0.1909, 0.0266], ["B", 0.7916, 0.2062, 0.9673], ["B", 0.9338, 0.2165, 0.5067], ["O", 0.2053, 0.0242, 0.3895], ["O", 0.8889, 0.1688, 0.6044], ["O", 0.4085, 0.9527, 0.1973], ["B", 0.4593, 0.9854, 0.1076], ["B", 0.076, 0.9443, 0.6251], ["B", 0.9041, 0.2328, 0.1115], ["O", 0.4136, 0.4584, 0.1557], ["B", 0.6795, 0.8132, 0.7368], ["Ca", 0.4815, 0.3775, 0.3043], ["B", 0.1196, 0.2505, 0.4386], ["O", 0.4916, 0.8569, 0.5272], ["B", 0.8318, 0.075, 0.6078], ["O", 0.936, 0.794, 0.4698], ["O", 0.2611, 0.0296, 0.7253], ["B", 0.7162, 0.5085, 0.2555], ["O", 0.5211, 0.2244, 0.5662], ["O", 0.6207, 0.3223, 0.1708], ["O", 0.2472, 0.1242, 0.2374], ["O", 0.5952, 0.3897, 0.5695], ["Ca", 0.4171, 0.3608, 0.6629], ["O", 0.6283, 0.9126, 0.4116], ["B", 0.6753, 0.9792, 0.3387], ["O", 0.9637, 0.9664, 0.3809], ["B", 0.1256, 0.3355, 0.8672], ["B", 0.6585, 0.652, 0.6526], ["O", 0.7664, 0.8538, 0.7892], ["B", 0.628, 0.0549, 0.1746], ["B", 0.9913, 0.392, 0.4427], ["O", 0.8086, 0.0295, 0.7028], ["O", 0.6888, 0.1471, 0.1751], ["O", 0.2272, 0.722, 0.8936], ["Ca", 0.5842, 0.4925, 0.0983], ["O", 0.6394, 0.7125, 0.7347], ["O", 0.6366, 0.9744, 0.2449], ["O", 0.6095, 0.5065, 0.2715], ["O", 0.3468, 0.1986, 0.7445], ["B", 0.9906, 0.7114, 0.0703], ["O", 0.7949, 0.4569, 0.3143], ["O", 0.5458, 0.0487, 0.5024], ["O", 0.8016, 0.6768, 0.4091], ["O", 0.3671, 0.887, 0.6666], ["O", 0.2493, 0.8767, 0.2857], ["B", 0.2207, 0.1521, 0.003], ["B", 0.5813, 0.3022, 0.5066], ["O", 0.1805, 0.5532, 0.9677], ["O", 0.9312, 0.5755, 0.2409], ["B", 0.2035, 0.8295, 0.8874], ["B", 0.1886, 0.9185, 0.3648], ["B", 0.7474, 0.9411, 0.7235], ["O", 0.9065, 0.2752, 0.1934], ["O", 0.0056, 0.9408, 0.5538], ["O", 0.5535, 0.0452, 0.1024], ["B", 0.973, 0.9033, 0.1227], ["B", 0.2765, 0.2096, 0.1748], ["O", 0.7543, 0.0545, 0.3535], ["O", 0.7607, 0.5563, 0.1635], ["O", 0.0538, 0.0385, 0.8795], ["O", 0.2333, 0.4275, 0.0939], ["O", 0.7964, 0.1769, 0.8764], ["O", 0.3151, 0.3041, 0.2081], ["O", 0.9639, 0.4867, 0.3944], ["O", 0.2132, 0.2129, 0.3896], ["Ca", 0.7596, 0.2643, 0.3124], ["B", 0.5533, 0.9398, 0.4852], ["B", 0.3815, 0.4986, 0.4917], ["O", 0.7232, 0.6939, 0.5743], ["O", 0.6096, 0.2933, 0.4117], ["B", 0.0766, 0.9637, 0.8083], ["O", 0.6142, 0.5509, 0.6495], ["O", 0.0419, 0.2963, 0.8242], ["B", 0.4152, 0.8218, 0.598], ["O", 0.5779, 0.4913, 0.9341], ["B", 0.2686, 0.9375, 0.6688], ["B", 0.1633, 0.6589, 0.9592], ["B", 0.1817, 0.4515, 0.0087], ["B", 0.7458, 0.6352, 0.4904], ["O", 0.6516, 0.9055, 0.6803], ["O", 0.2804, 0.1988, 0.0725], ["O", 0.3871, 0.7158, 0.6081], ["O", 0.9509, 0.9625, 0.2046], ["O", 0.4921, 0.3838, 0.804], ["B", 0.6412, 0.4899, 0.5672], ["O", 0.2639, 0.9024, 0.9339], ["B", 0.3136, 0.9123, 0.0215], ["O", 0.0407, 0.9918, 0.7158], ["Ca", 0.9424, 0.1664, 0.7757]]}, "run_times": ["r²SCAN and HSE06 on the channel's crystal in our DFT code (8 atoms): 64 s on 16 vCPUs (AMD EPYC).", "melt, quench and vibrations of the glass with PET-MAD, 6 runs (130 atoms): 1,151 to 3,018 s each on 4 vCPUs (AMD EPYC, Intel Xeon).", "r²SCAN relaxation of the glass in our DFT code, 6 runs (130 atoms): 598 to 2,719 s each on 16 vCPUs (AMD EPYC, Intel Xeon).", "levels of the glass in our DFT code, once with HSE06 and twice with dielectric-dependent PBE0, 6 runs (130 atoms): 242 to 724 s each on 16 vCPUs (AMD EPYC, Intel Xeon).", "melt and quench of the insulator on the channel with PET-MAD, 10 runs (296 atoms): 656 to 1,922 s each on 16 vCPUs (AMD EPYC, Intel Xeon).", "r²SCAN relaxation of the stack in our DFT code, 10 runs (296 atoms): 327 to 1,690 s each on 16 vCPUs (AMD EPYC, Intel Xeon)."]}